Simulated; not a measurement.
{"series": "Crystals in F-43m with 1 In, 1+1 Li and 1 X in the primitive cell (further candidates)", "what_changes": "the element X, and at times its site or the structure's type", "about": "These values are gathered from the members' own records, and the series may have further members that aren't given here. A pair of members is compared in the methods that have both. The methods disagree on it if two put it in opposite orders, each by more than any stated margin, and it's otherwise too close to tell if one is within that margin. Signs are counted likewise. A percentage is null where the mean size is within the margin. Agreement between methods doesn't show that they're right.", "quantities": [{"quantity": "the mean ρλ at 295 K, in 1e-16 Ω m²", "methods_and_checks": ["Plane-wave PAW DFT, on perfect crystals, each at its functional's own 0 K lattice."], "members": [{"member": "Li2PdIn (space group F-43m)", "r²SCAN": 9.05, "PBEsol": 8.91, "RPBE": 9.48, "r²SCAN with spin–orbit coupling": 9.07, "LAK": 8.94, "TASK": 9.14, "HSE06": 8.94}, {"member": "Li2AgIn (space group F-43m)", "note": "In HSE06 the program warned of a possible lower state, with a gap or unpaired spins, though true metals can get that warning too. A search of the primitive cell found none.", "r²SCAN": 9.79, "PBEsol": 9.59, "RPBE": 10.3, "r²SCAN with spin–orbit coupling": 9.83, "LAK": 9.67, "TASK": 9.84, "HSE06": 9.73}, {"member": "Li2IrIn (space group F-43m)", "note": "In HSE06 the program warned of a possible lower state, with a gap or unpaired spins, though true metals can get that warning too. A search of the primitive cell found none.", "r²SCAN": 11.5, "PBEsol": 11.3, "RPBE": 12.1, "r²SCAN with spin–orbit coupling": 11.8, "LAK": 11.5, "TASK": 11.9, "HSE06": 11.3}, {"member": "Li2PtIn (space group F-43m)", "r²SCAN": 9.46, "PBEsol": 9.31, "RPBE": 9.91, "r²SCAN with spin–orbit coupling": 9.71, "LAK": 9.44, "TASK": 9.61, "HSE06": 9.31}, {"member": "Li2AuIn (space group F-43m)", "note": "In RPBE the program warned that its phonons hadn't converged with their meshes. In HSE06 the program warned of a possible lower state, with a gap or unpaired spins, though true metals can get that warning too. A search of the primitive cell found none.", "r²SCAN": 9.86, "PBEsol": 9.69, "RPBE": 10.4, "r²SCAN with spin–orbit coupling": 10.0, "LAK": 9.8, "TASK": 9.95, "HSE06": 9.76}], "agreement": {"margin": 0.05, "all methods": {"on_each_member's_sign": {"agree": 5, "disagree": 0}, "on_each_pair's_order": {"agree": 9, "disagree": 0, "too_close_to_tell": 1}}, "PBEsol against r²SCAN": {"on_each_member's_sign": {"agree": 5, "disagree": 0}, "on_each_pair's_order": {"agree": 10, "disagree": 0}, "mean_difference": -0.172, "mean_absolute_difference_as_percent_of_the_mean_size": 1.7, "mean_absolute_difference_in_changes_between_members_as_percent_of_their_mean_size": 3.2}, "RPBE against r²SCAN": {"on_each_member's_sign": {"agree": 5, "disagree": 0}, "on_each_pair's_order": {"agree": 10, "disagree": 0}, "mean_difference": 0.506, "mean_absolute_difference_as_percent_of_the_mean_size": 5.1, "mean_absolute_difference_in_changes_between_members_as_percent_of_their_mean_size": 8.1}, "r²SCAN with spin–orbit coupling against r²SCAN": {"on_each_member's_sign": {"agree": 5, "disagree": 0}, "on_each_pair's_order": {"agree": 10, "disagree": 0}, "mean_difference": 0.15, "mean_absolute_difference_as_percent_of_the_mean_size": 1.5, "mean_absolute_difference_in_changes_between_members_as_percent_of_their_mean_size": 14.5}, "LAK against r²SCAN": {"on_each_member's_sign": {"agree": 5, "disagree": 0}, "on_each_pair's_order": {"agree": 10, "disagree": 0}, "mean_difference": -0.062, "mean_absolute_difference_as_percent_of_the_mean_size": 0.6, "mean_absolute_difference_in_changes_between_members_as_percent_of_their_mean_size": 6.2}, "TASK against r²SCAN": {"on_each_member's_sign": {"agree": 5, "disagree": 0}, "on_each_pair's_order": {"agree": 10, "disagree": 0}, "mean_difference": 0.156, "mean_absolute_difference_as_percent_of_the_mean_size": 1.6, "mean_absolute_difference_in_changes_between_members_as_percent_of_their_mean_size": 14.3}, "HSE06 against r²SCAN": {"on_each_member's_sign": {"agree": 5, "disagree": 0}, "on_each_pair's_order": {"agree": 9, "disagree": 0, "too_close_to_tell": 1}, "mean_difference": -0.124, "mean_absolute_difference_as_percent_of_the_mean_size": 1.2, "mean_absolute_difference_in_changes_between_members_as_percent_of_their_mean_size": 6.2}}}, {"quantity": "the bulk's mean phonon-limited resistivity at 295 K, in µΩ cm", "methods_and_checks": ["Plane-wave PAW DFT, on perfect crystals, each at its functional's own 0 K lattice. The linearised Boltzmann equation was solved with harmonic phonons and their couplings from density-functional perturbation theory. It leaves out thermal expansion, anharmonicity, defects, and scattering by other electrons or by spins. A mean resistivity is that of the mean conductivity. A mean free path is the Fermi surface's ρλ over the resistivity, unless it's weighted by the current. This method missed its lab check. At room temperature the main method differed from the measured phonon-limited resistivities of 10 compounds by a factor of 1.6 on average (7 too low). Studies of one compound can differ by 70%. It differed from 16 less certain values, most of which include defects' resistance, by a factor of 1.9 on average (15 too low)."], "members": [{"member": "Li2PdIn (space group F-43m)", "r²SCAN": 8.3, "PBEsol": 8.05, "RPBE": 9.56, "r²SCAN with spin–orbit coupling": 8.42}, {"member": "Li2AgIn (space group F-43m)", "r²SCAN": 7.87, "PBEsol": 7.52, "RPBE": 9.73, "r²SCAN with spin–orbit coupling": 8.02}, {"member": "Li2IrIn (space group F-43m)", "r²SCAN": 7.6, "PBEsol": 7.38, "RPBE": 8.59, "r²SCAN with spin–orbit coupling": 9.17}, {"member": "Li2PtIn (space group F-43m)", "r²SCAN": 8.81, "PBEsol": 8.67, "RPBE": 10.5, "r²SCAN with spin–orbit coupling": 9.42}, {"member": "Li2AuIn (space group F-43m)", "note": "In RPBE the program warned that its phonons hadn't converged with their meshes.", "r²SCAN": 8.93, "PBEsol": 8.7, "RPBE": 12.3, "r²SCAN with spin–orbit coupling": 9.39}], "agreement": {"margin": 0.05, "all methods": {"on_each_member's_sign": {"agree": 5, "disagree": 0}, "on_each_pair's_order": {"agree": 6, "disagree": 3, "too_close_to_tell": 1}}, "PBEsol against r²SCAN": {"on_each_member's_sign": {"agree": 5, "disagree": 0}, "on_each_pair's_order": {"agree": 9, "disagree": 0, "too_close_to_tell": 1}, "mean_difference": -0.238, "mean_absolute_difference_as_percent_of_the_mean_size": 2.9, "mean_absolute_difference_in_changes_between_members_as_percent_of_their_mean_size": 12.5}, "RPBE against r²SCAN": {"on_each_member's_sign": {"agree": 5, "disagree": 0}, "on_each_pair's_order": {"agree": 9, "disagree": 1}, "mean_difference": 1.83, "mean_absolute_difference_as_percent_of_the_mean_size": 22.1, "mean_absolute_difference_in_changes_between_members_as_percent_of_their_mean_size": 148.9}, "r²SCAN with spin–orbit coupling against r²SCAN": {"on_each_member's_sign": {"agree": 5, "disagree": 0}, "on_each_pair's_order": {"agree": 7, "disagree": 2, "too_close_to_tell": 1}, "mean_difference": 0.582, "mean_absolute_difference_as_percent_of_the_mean_size": 7.0, "mean_absolute_difference_in_changes_between_members_as_percent_of_their_mean_size": 93.3}}}, {"quantity": "the mean resistivity of a 10 nm square line with diffuse walls at 295 K, in µΩ cm", "methods_and_checks": ["Plane-wave PAW DFT, on perfect crystals, each at its functional's own 0 K lattice. Each film or square line is a flawless single crystal at 295 K, with the bulk's bands, and with walls that are assumed to scatter every electron diffusely. Grain boundaries, liners, surface states and confinement are left out, so the narrowest widths only show that model's limit. It's solved in the relaxation-time approximation, in which each state takes the transport time of the nearest patch of the Fermi surface in the bulk's full Boltzmann solution for scattering by phonons. A mean is over 192 evenly spread orientations, as for long grains in series. This model passed its lab check on elemental metals' films. With diffuse faces the main method differed from 16 measured rises in resistivity of thin single-crystal films, of 6 elemental metals and nearly all from one laboratory, by 39% on average (12 too low), where our limit for passing is 50%, and gave about half of the one magnet's. It differed from 12 less certain values by a factor of 1.5 on average. An earlier study of this model missed a stricter limit on more films. Lines are unchecked. No compound has a firm check."], "members": [{"member": "Li2PdIn (space group F-43m)", "r²SCAN": 16.9, "PBEsol": 16.5, "RPBE": 18.6, "r²SCAN with spin–orbit coupling": 17.1}, {"member": "Li2AgIn (space group F-43m)", "r²SCAN": 17.2, "PBEsol": 16.7, "RPBE": 19.5, "r²SCAN with spin–orbit coupling": 17.4}, {"member": "Li2IrIn (space group F-43m)", "r²SCAN": 18.7, "PBEsol": 18.3, "RPBE": 20.2, "r²SCAN with spin–orbit coupling": 20.5}, {"member": "Li2PtIn (space group F-43m)", "r²SCAN": 17.8, "PBEsol": 17.6, "RPBE": 19.9, "r²SCAN with spin–orbit coupling": 18.6}, {"member": "Li2AuIn (space group F-43m)", "note": "In RPBE the program warned that its phonons hadn't converged with their meshes.", "r²SCAN": 18.3, "PBEsol": 17.9, "RPBE": 22.0, "r²SCAN with spin–orbit coupling": 18.9}], "agreement": {"margin": 0.2, "all methods": {"on_each_member's_sign": {"agree": 5, "disagree": 0}, "on_each_pair's_order": {"agree": 8, "disagree": 1, "too_close_to_tell": 1}}, "PBEsol against r²SCAN": {"on_each_member's_sign": {"agree": 5, "disagree": 0}, "on_each_pair's_order": {"agree": 9, "disagree": 0, "too_close_to_tell": 1}, "mean_difference": -0.38, "mean_absolute_difference_as_percent_of_the_mean_size": 2.1, "mean_absolute_difference_in_changes_between_members_as_percent_of_their_mean_size": 12.8}, "RPBE against r²SCAN": {"on_each_member's_sign": {"agree": 5, "disagree": 0}, "on_each_pair's_order": {"agree": 9, "disagree": 1}, "mean_difference": 2.26, "mean_absolute_difference_as_percent_of_the_mean_size": 12.7, "mean_absolute_difference_in_changes_between_members_as_percent_of_their_mean_size": 106.4}, "r²SCAN with spin–orbit coupling against r²SCAN": {"on_each_member's_sign": {"agree": 5, "disagree": 0}, "on_each_pair's_order": {"agree": 10, "disagree": 0}, "mean_difference": 0.72, "mean_absolute_difference_as_percent_of_the_mean_size": 4.0, "mean_absolute_difference_in_changes_between_members_as_percent_of_their_mean_size": 80.9}}}]}